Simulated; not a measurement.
{"formula": "MgTaN2", "space_group": "P4/mmm", "property": "electric field gradients and quadrupole couplings", "method": {"name": "r²SCAN", "program": "dft", "known_error": "In our tests on 74 crystals, 83 quadrupole couplings of various elements lay typically 10% from the measured ones, and within 25% four times in five, though small ones can be far off."}, "notes": ["The gradients are for atoms at rest. Vzz is the tensor's principal value of largest size. A coupling is the size of eQVzz/h, for the isotope's tabulated quadrupole moment Q (Stone, IAEA, INDC(NDS)-0833, 2021). A site's number counts its element's sites in the structure's order.", "Spin–orbit coupling is left out, which can move the gradients at and beside Ta. In our tests it moved some heavy elements' by next to nothing, and Bi's in Bi₂Se₃ by over half."], "caution": "Some of these results are doubtful; see the notes after them.", "values": {"sites": {"Mg": {"Vzz_1e21_V_per_m2": 0.02}, "Ta": {"Vzz_1e21_V_per_m2": -18.2, "asymmetry": 0.0, "isotope": "181Ta", "quadrupole_coupling_size_MHz": 1398, "highest_NQR_line_MHz": 300}, "N1": {"Vzz_1e21_V_per_m2": -1.43, "asymmetry": 0.0, "Vzz_axis": "along c (towards a neighbouring Mg)", "isotope": "14N", "quadrupole_coupling_size_MHz": 0.706, "highest_NQR_line_MHz": 0.53}, "N2": {"Vzz_1e21_V_per_m2": -0.77, "asymmetry": 0.0, "Vzz_axis": "along c (towards a neighbouring Ta)", "isotope": "14N", "quadrupole_coupling_size_MHz": 0.38, "highest_NQR_line_MHz": 0.285}}}, "structure": {"cell": {"a": 3.085, "c": 4.26}, "sites": [["Mg", "1a", 0, 0, 0], ["Ta", "1d", 0.5, 0.5, 0.5], ["N", "1b", 0, 0, 0.5], ["N", "1c", 0.5, 0.5, 0]], "relaxed_in": "r²SCAN", "starting_structure": "a calculated one from the Alexandria database"}, "ground_state": {"method": "r²SCAN", "program": "dft", "energy_above_hull_meV_per_atom": 95, "magnetic_order": "none"}, "notes_on_the_results": {"notes": ["By Löwdin's projections, N1's p orbital along the axis of Vzz holds 1.57 electrons, and the two across it 1.44 each on average; N2's p orbital along the axis of Vzz holds 1.52 electrons, and the two across it 1.57 each on average. These counts move charge from anions to cations, so they compare only between sites with like neighbours, and to about 0.03 electron. In our tests an imbalance of under 0.2 electron followed the gradient poorly.", "At Mg and Ta, a coarser mesh of k-points may change the gradient by up to a quarter, or by 0.04 × 10²¹ V/m² where it is small.", "At Mg the asymmetry comes out as 0.00, and 25Mg's coupling and highest NQR line as 0.115 and 0.035 MHz. Only Vzz is given as a value, and it shows only that the gradient is near zero, since in a metal so small a one may be mostly the k-mesh's noise.", "The remaining notes are on the crystal's structure and ground state.", "Another structure of this formula, one from the Materials Project in space group I4_1/amd, lies 23 meV per atom below the crystal."]}, "run_times": {"this_property": ["r²SCAN single point with electric field gradients (4 atoms, 24,336 k-points): 8 s on 16 vCPUs (AMD EPYC).", "r²SCAN single point with electric field gradients (4 atoms, 9,386 k-points): 14 s on 4 vCPUs (AMD EPYC).", "r²SCAN single point (4 atoms, 4,950 k-points): 11 s on 4 vCPUs (AMD EPYC).", "Together these used 3.8 vCPU-minutes."]}}